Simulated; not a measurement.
{"formula": "Na2CdGe2S6", "space_group": "Cc", "property": "relaxed structure and ground state", "method": {"name": "PBE", "program": "dft", "in_general": "The crystal is relaxed with density functional theory in a plane-wave PAW code, using PBE, a GGA functional, with spin. DFT starts from a learned potential's guess (PET-MAD or PET-OMat) where that lies near the starting structure, and from the starting structure too where the guess goes far. A few collinear magnetic orders are tried wherever a moment survives, and the relaxation keeps the starting symmetry unless such an order lowers it. All this is at 0 K, for perfectly ordered crystals, without zero-point energy, spin–orbit coupling, a Hubbard U or long-range dispersion forces."}, "values": {"volume_Å3_per_atom": 25.38, "density_g_per_cm3": 2.95, "formation_energy_eV_per_atom": -0.689, "band_gap_eV": 2.19, "least_direct_gap_eV": 2.19, "magnetic_order": "none"}, "structure": {"cell": {"a": 7.475, "b": 12.82, "c": 11.804, "beta": 99.15}, "sites": [["Na", "4a", 0, 0.0137, 0], ["Na", "4a", 0.1019, 0.2973, 0.6406], ["Cd", "4a", 0.1622, 0.2485, 0.293], ["Ge", "4a", 0.0344, 0.6384, 0.5166], ["Ge", "4a", 0.3534, 0.0231, 0.767], ["S", "4a", 0.0927, 0.0538, 0.2761], ["S", "4a", 0.1057, 0.431, 0.8516], ["S", "4a", 0.2943, 0.341, 0.1319], ["S", "4a", 0.3476, 0.1862, 0.819], ["S", "4a", 0.36, 0.2789, 0.4888], ["S", "4a", 0.3872, -0.0027, 0.579]], "relaxed_in": "PBE", "starting_structure": "a measured one from the Crystallography Open Database", "before_relaxation": {"space_group": "Cc", "cell": {"a": 7.312, "b": 12.672, "c": 11.528, "beta": 98.87}, "sites": [["Na", "4a", 0, 0.0115, 0], ["Na", "4a", 0.1003, 0.3, 0.6318], ["Cd", "4a", 0.1667, 0.2487, 0.2923], ["Ge", "4a", 0.0409, 0.6372, 0.5148], ["Ge", "4a", 0.3569, 0.0246, 0.7662], ["S", "4a", 0.0958, 0.0547, 0.2756], ["S", "4a", 0.1126, 0.4341, 0.8487], ["S", "4a", 0.3017, 0.3436, 0.1314], ["S", "4a", 0.3496, 0.1869, 0.8219], ["S", "4a", 0.3713, 0.2794, 0.4874], ["S", "4a", 0.3872, 0.0006, 0.5772]]}}, "measured": ["Measured at an unlisted temperature: a = 7.312 Å, b = 12.672 Å, c = 11.528 Å and β = 98.87° (Li et al., Dalton Transactions, 2017; COD 7041835). The relaxed volume is 5.8% larger. In the measured cell, the relaxed fractional coordinates put every atom within 0.10 Å of its measured place."], "notes_on_the_results": {"notes": ["Relaxed Na₂CdGe₂S₆: space group Cc, 22 atoms in the primitive cell, 25.38 Å³ per atom, 2.95 g/cm³", "Neighbours: Na1 has 6 S at 2.85 to 3.35 Å. Na2 has 5 S at 2.84 to 3.05 Å. Cd has 4 S (1 at 2.55, 1 at 2.56 and 2 at 2.57 Å) [CdS₄ tetrahedron, angles 99 to 119°]. Ge1 and Ge2 have 4 S at 2.18 to 2.31 Å [GeS₄ tetrahedron, angles 98 to 116°]. S1 and S3 have 1 Ge at 2.20 Å, 1 Cd at 2.55 to 2.57 Å (Ge–S–Cd 96 to 106°) and 2 Na at 2.89 to 3.26 Å. S2 and S6 have 2 Ge at 2.28 to 2.31 Å (106 to 109° apart) and 2 Na at 2.90 to 3.35 Å. S4 has 1 Ge at 2.18 Å, 1 Cd at 2.56 Å (Ge–S–Cd 103°) and 1 Na at 2.93 Å. S5 has 1 Ge at 2.22 Å, 1 Cd at 2.57 Å and 2 Na at 2.84 and 2.85 Å. The shortest Cd–Ge distance is 3.56 Å, Ge–Ge 3.68 Å and Na–Ge 3.81 Å.", "Formation energy: −0.689 eV per atom, from bcc Na (space group Im-3m), hcp Cd (space group P6_3/mmc), Ge (space group Fd-3m) and orthorhombic S₈ (space group Fddd).", "Magnetism: no moments survive from a start with parallel spins.", "Band gap (PBE): 2.19 eV, direct, at Γ."]}, "run_times": {"this_calculation": ["The learned potential PET-MAD, first guess at the structure, which DFT may not use (22 atoms): 12 s on 4 vCPUs (AMD EPYC).", "PBE single point, 2 runs (22 atoms): 21 s (24 k-points, spin-polarised) and 1.7 min (75 k-points) on 4 vCPUs.", "PBE relaxation (22 atoms, 24 k-points, 8 steps): 10 s on 16 vCPUs (AMD EPYC).", "PBE single point with band energies (22 atoms, 18 k-points, bands at 53 k-points): 12 s on 16 vCPUs (AMD EPYC).", "PBE single point with band energies (22 atoms, 18 k-points, bands at 5 k-points): 31 s on 4 vCPUs (Intel Xeon).", "Together these used 17 vCPU-minutes."]}}